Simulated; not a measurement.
{"formula": "BaPtAuIn", "space_group": "R3m", "property": "optical response and colour of a metal", "method": {"name": "r²SCAN", "program": "dft", "known_error": "In our tests on 21 metals, its reflectance near 633 nm missed the measured one by 4 percentage points in the median, but by 19 to 28 in copper, TiN and AuAl₂, and in an earlier test by 38 in VN."}, "notes": ["The spectrum is that of independent particles, without local fields or spin–orbit coupling. The free electrons' damping isn't calculated, but taken as 0.1 eV. The transitions between bands are smeared by 0.1 eV, and their lifetimes, which would smooth peaks and dips, are left out.", "A reflectance is a flat surface's at normal incidence, and the colour is that of its mirror reflection in daylight. They and ε are means over polarisations. The film is free-standing and has that mean ε, and the sunlight is AM1.5G. The sphere is far smaller than the wavelength, and a value for a range is a mean over photon energy. The dip is the lowest clear local minimum from 390 to 750 nm, and its place is only rough.", "r²SCAN puts the filled d bands of Au too high, so any transitions from them begin too low, in a true metal by some tenths of an eV.", "The lowest plasmon is taken as the first energy at which ε₁ rises through zero with an ε₂ under 2, or under 5 if that zero is sharp. The strongest peak of energy loss can lie far higher. Over 8 eV ε₁ often grazes zero, so the plasmon can be many eV wide, and another zero could have counted. Its energy hasn't been tested against measurement."], "values": {"unscreened_plasma_energy_of_free_electrons_eV": 5.02, "least_unscreened_plasma_energy_over_polarisations_eV": 2.6, "polarisation_of_plasmon_and_onset": "across c", "lowest_plasmon_eV": 9.47, "interband_onset_eV": null, "reflectance_percent": {"450 nm": 44, "550 nm": 51, "633 nm": 60, "650 nm": 60}, "permittivity_at_633_nm": {"ε1": -6.8, "ε2": 8.4}, "dip_in_reflectance": {"wavelength_nm": 420, "reflectance_percent": 37}, "interband_ε2": {"0.5 eV": 67, "0.75 eV": 37, "1 eV": 16, "1.25 eV": 16, "1.5 eV": 14, "2 eV": 7.7, "3 eV": 6.9, "5 eV": 5.2}, "plasmonic_quality_−ε1/ε2_at_633_nm": 0.81, "colour_CIELAB": {"L*": 77, "a*": 6, "b*": 9, "C*": 11}, "sunlight_absorbed_by_an_opaque_piece_percent": 40, "daylight_through_a_10_nm_film_percent": 49, "width_of_hyperbolic_range_eV": 0.05, "absorption_of_a_small_sphere_in_water_um2_per_um3": {"400 to 700 nm": 27, "700 to 1350 nm": 5.7}, "mean_interband_ε2_from_800_to_2500_nm": 27}, "structure": {"cell": {"a": 4.706, "c": 16.715}, "sites": [["Ba", "3a", 0, 0, 0], ["Pt", "3a", 0, 0, 0.1977], ["Au", "3a", 0, 0, 0.798], ["In", "3a", 0, 0, 0.513]], "relaxed_in": "r²SCAN", "starting_structure": "a calculated one from the Alexandria database"}, "ground_state": {"method": "r²SCAN", "program": "dft", "energy_above_hull_meV_per_atom": 76, "magnetic_order": "none"}, "notes_on_the_results": {"notes": ["The free electrons' plasma energy is 5.02 eV (5.9 across c and 2.6 along c). The plasmon is given for light polarised across c, where the crystal conducts best. That polarisation's ε₁ first rises through zero at 8.05 eV, but with an ε₂ of 2.2 that is too damped to count as a plasmon. With such a loss a zero counts only if its width is under a fifth of its energy, and this one's width is 6.02 eV. The lowest zero that is sharp, or has little loss, is the plasmon at 9.47 eV.", "Up to 8 eV, the mean ε₂ of the transitions between bands has a local peak of 68 at 0.5 eV. For light polarised across c, the ε₂ of the transitions between bands is already over 1 at 0.3 eV, the lowest energy that is looked at, so no onset is given. A clear window, in which it stays under 1 just above the plasmon, is looked for only where the plasmon lies under 5 eV.", "At 633 nm, by axis, ε is −12 + 8.7i across c and 2.8 + 7.9i along c. Depending on the polarisation, it reflects 73% across c and 33% along c, a contrast of 40 points.", "Between 0.5 and 5 eV, a small sphere of it in water absorbs with its most prominent peak at 4.60 eV, where its cross-section for each volume is 84 μm² per μm³ and ε is −1.7 + 3.8i for the polarisation that absorbs most. The sphere's plasmon needs ε₁ near −3.5 and a small ε₂.", "From 1.19 eV to 1.24 eV the crystal is hyperbolic: ε₁ is negative for one polarisation and positive for another, and in both larger in size than ε₂. The loss matters least at 1.20 eV, where ε is −25 + 20i across c and 8.9 + 8.5i along c. Its lower end is set by the positive ε₁, and just beyond it ε is 8.0 + 8.2i along c. Its upper end is set by the positive ε₁, and just beyond it ε is 11 + 11i along c."]}, "run_times": {"this_property": ["r²SCAN single point with independent-particle optics (4 atoms, 675 k-points, 71 bands, k·p interpolation between the k-points): 66 s on 4 vCPUs (Intel Xeon)."]}}